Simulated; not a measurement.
{"material": "amorphous SiO₂/largely crystalline HfO₂ with an oxide layer of 75% P and 25% Sr", "family": "dipole layers between amorphous silica and largely crystalline hafnia", "design": {"dopant": "Sr", "codopant": "P", "share": 75}, "added_cations_1e14_per_cm2": {"P": 5.44, "Sr": 1.81}, "method": "Learned potentials made this structure. NEP89 quenched the two films, and PET-MAD relaxed them, and then, with every mass set to 25 u, melted the middle of the stack at 5000 K, held it at 3200 K for 4.5 ps, cooled it to 1400 K in 9 ps and then to 100 K, and relaxed it. r²SCAN at 500 eV (PAW, Γ point, dipole correction) then relaxed it for up to 12 steps, towards 0.12 eV/Å. Atoms tagged 0 stayed where the potentials put them, and those tagged 2 moved as one body. The undoped stacks' and crystalline oxides' values were calculated beforehand in the DFT code, with the same PAW files. A threshold shift is the vacuum step of a blank, which is the same stack with a layer of HfO₂, less this stack's. In trials with P alone, no chain of bonds joined the silica to the hafnia in 3 of 16 cells. The shift of such a cell is that of two separate faces with the oxide between them, and not of a bonded gate stack.", "check_against_measurements": "This method missed its check: for six elements, differences between mean shifts were 0.32 V off, where 0.25 was allowed and predicting no change gives 0.44. That supports a large change's direction, and not its size. The other quantities are unchecked. No measured shift was compared for P. Measured with Sr alone, in other stacks: the most negative of five caps of unknown dose (Kirsch et al., Applied Physics Letters, 2008), whose shifts were 0.25 to 0.6 V in size (Sivasubramani et al., VLSI Symposium 2007).", "limits": "There is no silicon channel, gate metal or fixed charge, and the layer was put at the interface by hand. The potentials have no explicit long-range electrostatics. PET-MAD's energies favour large dipoles more than r²SCAN's do, so it probably exaggerates differences between layers. The slab's free faces can set its gap. The melt's height is fixed by an assumed volume for each oxide, which the added thickness mostly repeats.", "note": "This is one small glass. Its step scatters from glass to glass by 0.6 to 1.2 V, depending on the layer, so only the mean of many is a prediction. A state's shares are as the DFT code divides it among the atoms, and another division would give other shares.", "zero_of_the_shifts": "The blank only adds HfO₂ to HfO₂, which should shift nothing, yet its vacuum step lies 0.26 ± 0.05 V from that of the stack with no layer, for an unknown cause. So the zero of these shifts is unsure by about that much, and those from the blank were mostly more negative than the measured ones.", "threshold_shift_of_all_cells_V": {"mean": -0.526, "standard_error": 0.096, "cells": 126, "mean_from_the_stack_with_no_layer": -0.262}, "r2SCAN": {"vacuum_step_hafnia_less_silica_eV": -1.036, "slab_gap_eV": 4.216, "highest_filled_state_shares": {"O": 0.96, "Si": 0.0, "Hf": 0.01, "P": 0.02, "Sr": 0.0}, "lowest_empty_state_shares": {"O": 0.39, "Si": 0.0, "Hf": 0.61, "P": 0.0, "Sr": 0.0}, "threshold_shift_V": -0.548, "largest_force_left_eV_per_angstrom": 0.072, "dopants": {"P": {"effective_coordination_number": 3.86, "oxygen_bond_angstrom": 1.538, "share_of_its_oxygens_on_Si": 0.21, "share_of_its_oxygens_on_Hf": 0.5}, "Sr": {"effective_coordination_number": 4.71, "oxygen_bond_angstrom": 2.56, "share_of_its_oxygens_on_Si": 0.09, "share_of_its_oxygens_on_Hf": 0.27}}, "Si_O_Si_bridges": 45, "oxygens_on_one_Si": 6, "O_O_bonds": 0}, "structure_from_the_learned_potentials": {"cell_angstrom": [10.5, 10.5, 30.0], "elements": "O O Si O O O O Si O O O Si O O O Si O Si Si O O O O O O O Si O Si Si O O O Si O O Si O Si O Si O O O O Si O O Si O Si O O O O Si O O Si O O Si Si O O Si Si O Si Si O O O Hf O Hf O Hf Hf Hf Hf Hf O O O O O Hf O O O O O O O Hf O Hf O Hf O Hf O O Hf O Hf O Hf O O O Hf O O O O Hf O O O O O Hf O Hf Hf O O O Hf O Hf O O O O Hf O Hf O O O O O O O O P O P O O O O Sr O O O O P O Sr P P P O O O", "tags": "0111011001111001111101001101100101010000011001100000110001111011000011011112221212222212111212112221222111221211112221221212112112111111222221211111111111111111111111111", "positions_angstrom": [[8.967, 6.445, 8.23], [0.071, 9.412, 12.63], [1.398, 1.848, 10.853], [5.087, 6.658, 9.852], [9.405, 0.626, 8.116], [8.929, 6.636, 12.704], [7.388, 4.242, 11.953], [9.169, 3.607, 6.361], [5.308, 5.463, 5.402], [9.287, 2.528, 11.574], [7.883, 8.909, 12.572], [7.718, 7.445, 11.95], [4.053, 7.994, 11.82], [7.286, 8.563, 7.994], [1.901, 3.538, 7.643], [1.212, 10.487, 13.028], [8.512, 0.325, 10.686], [1.979, 4.303, 9.055], [9.664, 10.489, 9.57], [2.992, 9.485, 9.85], [4.008, 9.13, 7.483], [3.553, 4.727, 9.204], [6.119, 5.39, 7.835], [0.86, 5.498, 8.904], [4.856, 0.041, 11.427], [8.93, 0.572, 13.408], [3.455, 10.267, 8.478], [1.294, 3.354, 10.227], [3.624, 9.466, 11.363], [6.698, 5.622, 6.283], [3.082, 10.198, 5.321], [0.558, 0.689, 10.067], [2.336, 0.606, 7.655], [9.139, 9.456, 13.459], [7.866, 4.524, 5.936], [1.076, 1.511, 12.44], [9.377, 0.523, 6.489], [7.292, 7.122, 5.928], [1.704, 3.716, 6.04], [3.676, 7.601, 5.187], [1.979, 0.696, 6.06], [2.59, 9.83, 12.543], [6.291, 6.783, 12.253], [3.804, 6.419, 7.367], [4.608, 0.813, 9.001], [6.202, 3.147, 12.187], [6.936, 1.748, 12.504], [8.884, 2.026, 6.037], [8.414, 7.812, 8.905], [9.402, 3.874, 7.946], [4.685, 5.792, 8.558], [0.396, 0.261, 5.912], [2.979, 1.642, 10.758], [4.23, 6.022, 18.556], [2.661, 4.949, 5.478], [9.754, 5.168, 8.851], [0.123, 4.007, 5.679], [9.266, 4.92, 10.357], [8.395, 1.242, 12.041], [4.082, 5.347, 11.939], [7.825, 7.425, 10.352], [7.172, 8.71, 6.36], [8.988, 4.098, 11.693], [5.361, 2.724, 10.84], [8.358, 9.813, 5.991], [4.127, 9.036, 5.866], [3.829, 6.07, 5.784], [2.122, 2.226, 5.484], [4.89, 6.677, 11.462], [4.54, 1.37, 10.52], [5.762, 9.239, 5.694], [9.626, 8.878, 9.263], [3.94, 9.604, 16.604], [7.61, 3.256, 19.556], [3.198, 3.897, 17.699], [3.836, 9.408, 23.278], [0.334, 5.527, 24.758], [2.083, 1.572, 24.381], [5.161, 5.84, 20.47], [7.332, 4.164, 23.288], [5.581, 10.431, 20.715], [2.084, 6.824, 24.386], [9.074, 5.574, 22.806], [7.336, 7.972, 24.813], [9.072, 0.324, 22.795], [0.334, 7.97, 24.808], [3.614, 6.948, 20.922], [0.334, 4.161, 23.283], [7.406, 9.653, 21.187], [6.995, 6.743, 20.441], [7.581, 4.283, 21.237], [5.587, 8.294, 22.997], [8.946, 3.143, 15.388], [2.083, 5.573, 22.802], [0.399, 10.15, 20.911], [1.744, 6.269, 20.912], [7.331, 2.719, 24.81], [7.333, 9.41, 23.278], [9.08, 3.048, 22.994], [8.801, 6.051, 20.762], [9.083, 8.294, 22.994], [0.333, 9.409, 23.279], [7.328, 0.277, 24.752], [0.412, 4.545, 21.114], [9.233, 5.331, 16.937], [1.934, 2.286, 19.77], [9.08, 1.574, 24.38], [5.582, 3.048, 22.996], [2.3, 0.404, 20.628], [5.585, 5.576, 22.804], [3.79, 9.58, 21.221], [6.918, 1.328, 19.831], [3.992, 2.975, 19.399], [9.86, 0.504, 16.168], [3.835, 0.274, 24.751], [2.085, 3.045, 22.991], [0.334, 2.717, 24.803], [9.021, 0.263, 20.452], [5.581, 0.325, 22.792], [3.834, 7.969, 24.808], [7.284, 9.665, 16.485], [2.084, 8.294, 22.994], [2.399, 6.126, 16.751], [5.585, 6.823, 24.391], [8.198, 2.281, 17.72], [6.854, 0.597, 17.628], [5.582, 1.57, 24.381], [4.214, 1.448, 20.635], [5.759, 3.939, 19.278], [0.326, 0.277, 24.751], [9.155, 9.056, 16.807], [9.277, 8.677, 14.824], [0.416, 3.544, 19.331], [9.199, 7.179, 17.504], [9.654, 5.766, 14.998], [3.851, 4.255, 21.021], [7.331, 5.527, 24.768], [9.083, 6.825, 24.39], [3.831, 2.717, 24.81], [3.834, 4.161, 23.285], [2.081, 0.322, 22.798], [0.214, 4.076, 17.394], [3.834, 5.527, 24.76], [0.002, 7.175, 20.752], [0.908, 6.668, 13.473], [1.37, 0.119, 14.638], [2.841, 10.215, 18.81], [5.262, 3.73, 13.373], [10.091, 6.003, 13.553], [10.05, 4.556, 12.882], [7.789, 2.951, 16.319], [6.646, 1.998, 15.987], [8.652, 10.149, 18.611], [5.358, 9.756, 18.733], [0.924, 9.26, 16.715], [1.09, 3.204, 15.215], [7.407, 4.394, 16.824], [2.796, 3.962, 13.668], [9.494, 2.219, 20.035], [1.667, 1.32, 16.752], [0.855, 0.203, 16.18], [9.005, 4.815, 19.124], [2.745, 7.809, 15.131], [4.032, 4.772, 13.45], [4.074, 10.315, 17.899], [2.974, 5.413, 17.924], [4.282, 5.927, 14.363], [1.856, 5.36, 19.1], [4.617, 1.305, 17.839]]}, "structure_after_r2SCAN": {"cell_angstrom": [10.5, 10.5, 30.0], "elements": "O O Si O O O O Si O O O Si O O O Si O Si Si O O O O O O O Si O Si Si O O O Si O O Si O Si O Si O O O O Si O O Si O Si O O O O Si O O Si O O Si Si O O Si Si O Si Si O O O Hf O Hf O Hf Hf Hf Hf Hf O O O O O Hf O O O O O O O Hf O Hf O Hf O Hf O O Hf O Hf O Hf O O O Hf O O O O Hf O O O O O Hf O Hf Hf O O O Hf O Hf O O O O Hf O Hf O O O O O O O O P O P O O O O Sr O O O O P O Sr P P P O O O", "tags": "0111011001111001111101001101100101010000011001100000110001111011000011011112221212222212111212112221222111221211112221221212112112111111222221211111111111111111111111111", "positions_angstrom": [[8.967, 6.445, 8.23], [-0.012, 9.394, 12.505], [1.371, 1.843, 10.841], [5.049, 6.682, 9.843], [9.405, 0.626, 8.116], [8.876, 6.626, 12.617], [7.34, 4.234, 11.922], [9.169, 3.607, 6.361], [5.308, 5.463, 5.402], [9.24, 2.518, 11.533], [7.795, 8.908, 12.489], [7.647, 7.431, 11.903], [3.986, 7.977, 11.824], [7.286, 8.563, 7.994], [1.901, 3.538, 7.643], [1.119, 10.46, 12.97], [8.462, 0.326, 10.64], [1.978, 4.303, 9.054], [9.646, 10.48, 9.565], [2.974, 9.475, 9.836], [4.008, 9.13, 7.483], [3.557, 4.716, 9.191], [6.119, 5.39, 7.835], [0.86, 5.498, 8.904], [4.807, 0.027, 11.437], [8.882, 0.548, 13.35], [3.455, 10.267, 8.478], [1.285, 3.346, 10.212], [3.574, 9.454, 11.359], [6.698, 5.622, 6.283], [3.082, 10.198, 5.321], [0.539, 0.674, 10.063], [2.336, 0.606, 7.655], [9.069, 9.431, 13.358], [7.866, 4.524, 5.936], [1.027, 1.502, 12.423], [9.377, 0.523, 6.489], [7.292, 7.122, 5.928], [1.704, 3.716, 6.04], [3.676, 7.601, 5.187], [1.979, 0.696, 6.06], [2.515, 9.814, 12.518], [6.229, 6.771, 12.244], [3.804, 6.419, 7.367], [4.608, 0.813, 9.001], [6.162, 3.139, 12.167], [6.894, 1.741, 12.478], [8.884, 2.026, 6.037], [8.414, 7.812, 8.905], [9.402, 3.874, 7.946], [4.685, 5.792, 8.558], [0.396, 0.261, 5.912], [2.948, 1.617, 10.75], [3.947, 5.929, 18.325], [2.661, 4.949, 5.478], [9.754, 5.168, 8.851], [0.123, 4.007, 5.679], [9.241, 4.91, 10.34], [8.346, 1.236, 11.996], [4.032, 5.323, 11.891], [7.767, 7.397, 10.313], [7.172, 8.71, 6.36], [8.938, 4.084, 11.662], [5.325, 2.715, 10.823], [8.358, 9.813, 5.991], [4.127, 9.036, 5.866], [3.829, 6.07, 5.784], [2.122, 2.226, 5.484], [4.83, 6.668, 11.45], [4.51, 1.355, 10.521], [5.762, 9.239, 5.694], [9.623, 8.868, 9.276], [3.712, 9.608, 16.364], [7.299, 3.175, 19.319], [2.894, 3.814, 17.459], [3.541, 9.324, 23.047], [0.04, 5.443, 24.527], [1.788, 1.488, 24.15], [4.887, 5.75, 20.254], [7.037, 4.08, 23.057], [5.289, 10.364, 20.483], [1.79, 6.74, 24.155], [8.78, 5.491, 22.575], [7.042, 7.888, 24.582], [8.777, 0.24, 22.564], [0.039, 7.886, 24.578], [3.345, 6.873, 20.691], [0.039, 4.077, 23.052], [7.104, 9.581, 20.962], [6.725, 6.654, 20.231], [7.286, 4.183, 21.006], [5.292, 8.21, 22.766], [8.702, 3.113, 15.189], [1.788, 5.49, 22.572], [0.105, 10.074, 20.688], [1.477, 6.19, 20.684], [7.037, 2.635, 24.579], [7.039, 9.326, 23.047], [8.786, 2.964, 22.763], [8.535, 5.957, 20.536], [8.788, 8.21, 22.763], [0.038, 9.325, 23.048], [7.034, 0.193, 24.521], [0.109, 4.47, 20.888], [8.947, 5.235, 16.765], [1.64, 2.201, 19.577], [8.785, 1.49, 24.149], [5.287, 2.964, 22.766], [2.01, 0.319, 20.405], [5.29, 5.492, 22.573], [3.503, 9.509, 20.989], [6.639, 1.251, 19.607], [3.686, 2.896, 19.181], [9.632, 0.446, 16.04], [3.541, 0.19, 24.52], [1.791, 2.961, 22.76], [0.039, 2.634, 24.572], [8.725, 0.194, 20.252], [5.286, 0.241, 22.562], [3.54, 7.885, 24.577], [7.093, 9.55, 16.256], [1.789, 8.211, 22.763], [2.113, 6.038, 16.52], [5.291, 6.739, 24.16], [7.944, 2.194, 17.5], [6.627, 0.481, 17.381], [5.287, 1.486, 24.15], [3.92, 1.381, 20.422], [5.447, 3.865, 19.076], [0.031, 0.193, 24.52], [8.956, 8.947, 16.669], [9.2, 8.603, 14.694], [0.117, 3.444, 19.131], [8.915, 7.078, 17.363], [9.536, 5.762, 14.907], [3.542, 4.188, 20.805], [7.036, 5.444, 24.537], [8.788, 6.741, 24.159], [3.536, 2.633, 24.579], [3.539, 4.077, 23.054], [1.786, 0.238, 22.567], [-0.058, 4.002, 17.212], [3.539, 5.443, 24.529], [-0.271, 7.09, 20.534], [0.835, 6.659, 13.411], [1.199, 0.008, 14.584], [2.601, 10.138, 18.591], [5.21, 3.718, 13.341], [10.018, 6.0, 13.485], [10.005, 4.547, 12.836], [7.54, 2.863, 16.098], [6.435, 1.877, 15.736], [8.396, 10.065, 18.409], [5.112, 9.704, 18.483], [0.69, 9.217, 16.671], [1.02, 3.2, 15.144], [7.108, 4.291, 16.609], [2.726, 3.901, 13.559], [9.197, 2.14, 19.837], [1.422, 1.275, 16.663], [0.621, 0.146, 16.097], [8.71, 4.713, 18.903], [2.628, 7.776, 14.969], [3.954, 4.728, 13.391], [3.82, 10.284, 17.678], [2.686, 5.333, 17.7], [4.171, 5.872, 14.322], [1.575, 5.282, 18.875], [4.344, 1.273, 17.639]]}, "run_times": ["melt and quench of 2 cells with the learned potential PET-MAD, 64 runs (169 atoms): 3,320 to 8,867 s each on 4 vCPUs (AMD EPYC).", "r²SCAN relaxation, 127 runs (169 atoms): 142 to 1,340 s each on 16 vCPUs (AMD EPYC, Intel Xeon).", "HSE06 single point, 4 runs (169 atoms): 420 to 1,516 s each on 16 vCPUs (AMD EPYC, Intel Xeon)."]}